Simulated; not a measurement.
{"formula": "MgV3O9", "space_group": "C2/c", "property": "Bader charges", "method": {"name": "r²SCAN, with Bader's analysis of the density", "program": "our DFT code", "known_error": "In our tests on over 100 crystals, our DFT code's and VASP's mean charges of an element differed by 0.01 e in the median, and by about 0.3 e at most, in perchlorates, where our DFT code's match a calculation with all the electrons."}, "notes": ["Sites are numbered by element in the order of the structure's list, and are given only where an element's atoms differ by 0.05 e or more.", "A Bader charge is not an oxidation state: in a salt it's usually smaller, and in an alloy it also counts how the atoms share the space.", "Our own script averages the atoms' charges, and gives any maximum of the density on a bond between two like atoms of a non-metal or metalloid to those atoms.", "The remaining notes are on the crystal's structure and ground state.", "Where the moments lie on non-metals, the gap in r²SCAN can be far narrower than a hybrid functional's.", "r²SCAN can choose the wrong magnetic order, or give one to a crystal that really has none."], "caution": "The crystal's structure or ground state is in some doubt; see the notes after the results.", "structure": {"cell": {"a": 14.189, "b": 7.21, "c": 10.144, "beta": 127.15}, "sites": [["Mg", "4c", 0.25, 0.25, 0], ["V", "4e", 0, 0.4643, 0.25], ["V", "8f", 0.1231, 0.1031, 0.1823], ["O", "4a", 0, 0, 0], ["O", "8f", 0.0748, 0.3264, 0.2007], ["O", "8f", 0.0932, 0.3878, 0.9023], ["O", "8f", 0.1688, 0.0266, 0.8451], ["O", "8f", 0.2313, 0.131, 0.1689]], "relaxed_in": "r²SCAN", "starting_structure": "a calculated one from the Alexandria database"}, "values": {"mean_charges_e": {"Mg": 1.78, "V": 2.29, "O": -0.96}, "charges_of_unlike_sites_e": {"O1": -1.06, "O2": -1.04, "O3": -0.84, "O4": -0.96, "O5": -0.96}, "mean_basin_volumes_Å3": {"Mg": 4.7, "V": 7.8, "O": 18.4}}, "ground_state": {"method": "r²SCAN", "program": "our DFT code", "energy_above_hull_meV_per_atom": 130, "magnetic_order": "ferromagnetic", "kind_of_order_is_decided_in_this_method": false}, "notes_on_the_results": {"notes": ["The basins leave out 6% of the cell, where the density is under 0.001 electrons per bohr³.", "The remaining notes are on the crystal's structure and ground state.", "The magnetic order is undecided, since the lowest states are too close to rank with confidence."]}, "run_times": {"this_property": ["Our DFT code, r²SCAN single point with Bader charges (26 atoms, 240 k-points, spin-polarised): 72 s on 16 vCPUs (AMD EPYC)."]}}